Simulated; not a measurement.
{"material": "amorphous Si₆₉Ti₁₃B₁₁Al₇ oxide", "nominal_atomic_percent": {"Al": 2.41, "B": 3.78, "O": 65.64, "Si": 23.71, "Ti": 4.47}, "how_its_cells_were_made": "The learned potential PET-MAD-S 1.6 cooled 6 melts of about 100 atoms (starting temperature 4100 to 4500 K) at 110 to 120 K/ps, with its pressure corrected to DFT's, to 45% of their starting temperature, and then to 300 K in a few ps. VASP, in r²SCAN+rVV10 without spin, then relaxed each glass's atoms and volume at 0 K. Springs kept the hot anions from pairing. So fast a quench leaves more disorder than a real glass has, and the composition may really crystallise or unmix.", "cells": 6, "density": {"method": "The volume that VASP's r²SCAN+rVV10 gave after the learned potential's quench.", "known_error": "It was 4% from the measured density (root mean square) in 45 oxide glasses and dense films.", "g_per_cm3": 2.41}, "thermal_conductivity": {"method": "Calculated by the harmonic theory of Allen and Feldman, in r²SCAN+rVV10 without spin, by our plane-wave PAW DFT code. That relaxed each cell's atoms again at its volume, to 0.003 eV/Å, and found its force constants by perturbation theory, at 500 eV and Γ. They were interpolated to 4×4×4 wavevectors, with the long-ranged forces of the Born charges. A mode's diffusivity sums its couplings to the others by the heat flux, and we gave that sum's delta function a Gaussian's standard deviation of 1.5 to 1.6 meV, which is four spacings of the lower half of the modes. The modes have Bose–Einstein statistics, and the structure is frozen at every temperature. Anharmonicity, the long free paths of sound waves, any electrons' heat and a film's interfaces are left out.", "known_error": "It usually reads low, and it failed its check on films. For about 55 bulk oxide glasses at room temperature, it gave a median 0.8 of the measured value, and 0.65 to 1.1 for eight in ten. About a quarter of those were measured as diffusivities, which we multiplied by our own heat capacities. For 19 oxide and nitride films the median was 0.8 too, but that range was 0.5 to 1.6, and it predicted the changes between one laboratory's films no better than assuming none. In–Zn and In–Ga–Zn oxides read 0.45 to 0.75, and no oxide of Hf or Zr could be checked. Other temperatures are nearly unchecked, and the cold values can be much lower still, as Si₃N₄'s was at 100 K.", "numerical_tests": "In tests on three to fourteen oxide cells each, other k-points, a higher cutoff or HSE06 moved the value at 300 K by under 2%. Twice the atoms moved Al₂O₃'s by 2%, and SiO₂'s by −1 ± 8%. VASP's force constants, with our own sum, agreed within 3% in two cells.", "at_300_k_w_per_m_k": 0.858, "its_standard_error_over_the_cells": 0.02, "by_cell_at_300_k_w_per_m_k": {"1": 0.924, "2": 0.841, "3": 0.826, "4": 0.833, "5": 0.795, "6": 0.93}, "thermal_diffusivity_at_300_k_mm2_per_s": 0.484, "by_temperature_w_per_m_k": {"100 K": 0.434, "150 K": 0.598, "200 K": 0.712, "250 K": 0.795, "300 K": 0.858, "400 K": 0.945, "500 K": 1.0, "600 K": 1.04}}, "minimum_thermal_conductivity": {"method": "Cahill and Pohl's formula, for comparison, with the speeds of sound from Voigt's averages of VASP's r²SCAN+rVV10 elastic constants. For those a learned potential proposed how the ions follow a strain.", "known_error": "For about 75 oxides and nitrides, the value at 300 K was a median 1.0 times the measured one, and 0.7 to 1.6 for eight in ten. Such cells' Young's moduli average about a fifth under the measured ones, so the speeds are probably a tenth low.", "longitudinal_and_transverse_speeds_km_per_s": [5.44, 3.23], "at_300_k_w_per_m_k": 1.0, "at_high_temperature_w_per_m_k": 1.1}, "thermodynamics": {"method": "Our harmonic sums over the same r²SCAN+rVV10 modes of our DFT code, at constant volume.", "known_error": "They weren't checked against measurements. They leave out anharmonicity, expansion, the glass transition and the configurational entropy.", "heat_capacity_j_per_g_k": {"100 K": 0.269, "150 K": 0.417, "200 K": 0.542, "250 K": 0.647, "300 K": 0.735, "400 K": 0.87, "500 K": 0.962, "600 K": 1.02}, "vibrational_entropy_at_300_k_j_per_k_and_mole_of_atoms": 14.6, "zero_point_energy_mev_per_atom": 103.0}, "vibrations": {"method": "Our sums over the same harmonic r²SCAN+rVV10 modes and Allen–Feldman diffusivities of our DFT code, with the cells pooled. A participation ratio is 1 where all atoms share a mode's energy equally.", "known_error": "They weren't checked against measurements. In four cells of various glasses, VASP's wavenumbers agreed within about 5 cm⁻¹ (root mean square). So small a cell describes the lowest band poorly, and overstates a localised mode's participation ratio.", "columns": ["per cent of the modes", "their mean diffusivity in mm²/s", "per cent of the conductivity at 300 K", "their mean participation ratio at Γ", "per cent of the infrared intensity at Γ, by the Born charges of every cell"], "by_wavenumber_per_cm": {"0 to 100": [6.6, 0.847, 19.1, 0.46, 0.1], "100 to 200": [11.8, 0.706, 27.3, 0.49, 0.4], "200 to 300": [12.3, 0.549, 20.6, 0.47, 1.3], "300 to 400": [12.7, 0.407, 14.2, 0.46, 4.5], "400 to 500": [10.7, 0.305, 7.8, 0.43, 9.1], "500 to 600": [5.8, 0.256, 3.0, 0.37, 3.8], "600 to 700": [6.4, 0.285, 3.0, 0.28, 5.1], "700 to 800": [6.7, 0.242, 2.1, 0.27, 6.3], "800 to 900": [5.9, 0.143, 0.9, 0.2, 9.9], "900 to 1000": [4.8, 0.138, 0.5, 0.13, 16.1], "1000 to 1100": [6.7, 0.193, 0.7, 0.17, 21.6], "1100 to 1200": [5.7, 0.249, 0.6, 0.15, 11.2], "1200 to 1300": [2.1, 0.176, 0.1, 0.08, 3.6], "1300 to 1400": [1.0, 0.1, 0.0, 0.04, 3.2], "1400 to 1500": [0.8, 0.124, 0.0, 0.03, 3.9]}}, "dielectric_response": {"method": "Perturbation theory in r²SCAN+rVV10 by our DFT code, on a shifted 2×2×2 mesh, with the ions' part from the harmonic modes at Γ. One soft mode can dominate that part in a cell, so these are medians over every cell.", "known_error": "These weren't themselves checked against measurements. In 356 oxide cells both constants were a median 2% above those of a method in VASP, whose static constant erred by about 25% against measured oxides. That one was 1.6 to 1.8 times too high for five of nine films with much La or Zr, and only 0.4 to 0.6 of the four highest measured constants, those of Nb₂O₅, SrTa₂O₆, LaLuO₃ and a bismuth borate.", "electronic_dielectric_constant": 2.46, "static_dielectric_constant": 5.2, "mean_born_charges_e": {"Al": 2.72, "B": 2.33, "O": -1.7, "Si": 3.34, "Ti": 3.92}}, "run_times": ["r²SCAN+rVV10 relaxation, perturbation theory with a field and Allen–Feldman sums in our DFT code, 6 runs (99 to 102 atoms): 418 to 535 s each on 16 vCPUs (AMD EPYC)."]}